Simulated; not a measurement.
{"formula": "Ba3YRu2O9", "space_group": "P6_3/mmc", "property": "Mössbauer parameters", "of": {"nucleus": "99Ru"}, "method": {"name": "r²SCAN", "program": "dft", "known_error": "In our tests its isomer shifts missed 11 measured ones by 0.06 mm/s on average, of a range of 1.9."}, "notes": ["The parameters are for atoms at rest. Velocities are for the γ ray of 89.4 keV. The coupling is eQVzz, for the excited level's tabulated quadrupole moment Q of +231 mb (Stone, IAEA, INDC(NDS)-0833, 2021).", "The hyperfine field rests on the calculated magnetic order, leaves out its orbital and dipolar parts, which can be as large, and isn't given as a value. In our tests on two oxides, with parallel spins, it was 0.9 and 2.9 times the measured one.", "The isomer shift is against Ru metal, from the density at the nucleus by a straight line that is fitted to the measured shifts of 11 sites. Four of those are complex ions, which we calculated in salts of our own choice. We haven't compared this nucleus's calculated couplings with measured ones.", "The gradients are those of the magnetic state, whose order, uneven filling of the orbitals or slight distortion can give a site a gradient or an asymmetry that the structure's symmetry forbids.", "The gradient at Ru depends on how its open d shell is filled, which spin–orbit coupling, left out here, can change. In our tests on four salts of Fe with nearly degenerate d orbitals, the splittings were mostly 1.6 to 3 times too large.", "The remaining notes are on the crystal's structure and ground state.", "r²SCAN can choose the wrong magnetic order, or give one to a crystal that really has none."], "caution": "The crystal's structure or ground state is in some doubt; see the notes after the results.", "structure": {"cell": {"a": 5.911, "c": 14.463}, "sites": [["Ba", "2b", 0, 0, 0.25], ["Ba", "4f", "1/3", "2/3", 0.0982], ["Y", "2a", 0, 0, 0], ["Ru", "4f", "1/3", "2/3", 0.6617], ["O", "6h", 0.5111, 0.0222, 0.25], ["O", "12k", 0.1757, 0.3514, 0.5886]], "relaxed_in": "r²SCAN", "starting_structure": "a calculated one from the Materials Project"}, "values": {"sites": {"Ru": {"isomer_shift_mm_per_s": -0.06, "quadrupole_coupling_mm_per_s": -0.74, "Vzz_1e21_V_per_m2": -9.57, "asymmetry": 0, "Vzz_axis": "along c", "contact_hyperfine_field_T": null}}}, "ground_state": {"method": "r²SCAN", "program": "dft", "energy_above_hull_meV_per_atom": 0, "magnetic_order": "antiferromagnetic"}, "notes_on_the_results": {"notes": ["At Ru the calculation gives a contact hyperfine field of size 42.6 T.", "By Löwdin's projections, Ru's d orbitals hold 6.10 electrons, and dxy + dx²−y² − (dxz + dyz)/2 − dz² is −0.25, with z along the axis of Vzz. These counts move charge from anions to cations, so they compare only between sites with like neighbours, and to about 0.03 electron. A positive imbalance makes Vzz more positive, but uneven p orbitals, which aren't counted, often outweigh it.", "The remaining notes are on the crystal's structure and ground state.", "Without a U, the gap in r²SCAN of a compound with moments on an open d shell can be several times too narrow.", "The ground state leaves out spin–orbit coupling, which is strong on Ru, and can change or remove the moments, and with them the order and any gap."]}, "run_times": {"this_property": ["r²SCAN single point with electric field gradients (30 atoms, 147 k-points, spin-polarised): 38 s on 16 vCPUs (AMD EPYC).", "r²SCAN single point (30 atoms, 147 k-points, spin-polarised): 42 s on 16 vCPUs (AMD EPYC).", "Together these used 21 vCPU-minutes."]}}